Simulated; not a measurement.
{"formula": "Ti5Ru4Zn", "space_group": "P4/mmm", "property": "Bader charges", "method": {"name": "r²SCAN, with Bader's analysis of the density", "program": "our DFT code", "known_error": "In our tests on over 100 crystals, our DFT code's and VASP's mean charges of an element differed by 0.01 e in the median, and by about 0.3 e at most, in perchlorates, where our DFT code's match a calculation with all the electrons."}, "notes": ["Sites are numbered by element in the order of the structure's list, and are given only where an element's atoms differ by 0.05 e or more.", "A Bader charge is not an oxidation state: in a salt it's usually smaller, and in an alloy it also counts how the atoms share the space.", "Our own script averages the atoms' charges, and gives any maximum of the density on a bond between two like atoms of a non-metal or metalloid to those atoms.", "Electrons between the atoms, as in an electride, count as an atom's unless the density has a maximum there."], "values": {"mean_charges_e": {"Ti": 1.4, "Ru": -1.5, "Zn": -0.99}, "charges_of_unlike_sites_e": {"Ti1": 1.45, "Ti2": 1.45, "Ti3": 1.33, "Ru1": -1.46, "Ru2": -1.54}, "mean_basin_volumes_Å3": {"Ti": 9.6, "Ru": 20.1, "Zn": 17.6}}, "structure": {"cell": {"a": 3.075, "c": 15.401}, "sites": [["Ti", "1a", 0, 0, 0], ["Ti", "2g", 0, 0, 0.1986], ["Ti", "2g", 0, 0, 0.3961], ["Ru", "2h", 0.5, 0.5, 0.0994], ["Ru", "2h", 0.5, 0.5, 0.299], ["Zn", "1d", 0.5, 0.5, 0.5]], "relaxed_in": "r²SCAN", "starting_structure": "a calculated one from the Alexandria database"}, "ground_state": {"method": "r²SCAN", "program": "our DFT code", "energy_above_hull_meV_per_atom": 12, "magnetic_order": "none"}, "run_times": {"this_property": ["Our DFT code, r²SCAN single point with Bader charges (10 atoms, 576 k-points): 32 s on 4 vCPUs (AMD EPYC)."]}}